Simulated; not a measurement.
{"material": "amorphous SiO₂/largely crystalline HfO₂ with an oxide layer of 50% La and 50% Tm", "family": "dipole layers between amorphous silica and largely crystalline hafnia", "design": {"dopant": "La", "codopant": "Tm", "share": 50}, "added_cations_1e14_per_cm2": {"La": 3.63, "Tm": 3.63}, "method": "Learned potentials made this structure. NEP89 quenched the two films, and PET-MAD relaxed them, and then, with every mass set to 25 u, melted the middle of the stack at 5000 K, held it at 3200 K for 4.5 ps, cooled it to 1400 K in 9 ps and then to 100 K, and relaxed it. r²SCAN in our DFT code at 500 eV (PAW, Γ point, dipole correction) then relaxed it for up to 12 steps, towards 0.12 eV/Å. Atoms tagged 0 stayed where the potentials put them, and those tagged 2 moved as one body. The undoped stacks' and crystalline oxides' values were calculated beforehand in our DFT code, with the same PAW files. A threshold shift is the vacuum step of a blank, which is the same stack with a layer of HfO₂, less this stack's. The learned potential is poor for open 4f shells, so it melted Lu in place of Tm, and only the DFT relaxation tells the two apart. There Tm is trivalent, with its 4f electrons held in the core, so their levels are left out of the gap.", "check_against_measurements": "This method missed its check: for six elements, differences between mean shifts were 0.32 V off, where 0.25 was allowed and predicting no change gives 0.44. That supports a large change's direction, and not its size. The other quantities are unchecked. No measured shift was compared for Tm.", "limits": "There is no silicon channel, gate metal or fixed charge, and the layer was put at the interface by hand. The potentials have no explicit long-range electrostatics. PET-MAD's energies favour large dipoles more than r²SCAN's do, so it probably exaggerates differences between layers. The slab's free faces can set its gap. The melt's height is fixed by an assumed volume for each oxide, which the added thickness mostly repeats.", "note": "This is one small glass. Its step scatters from glass to glass by 0.6 to 1.2 V, depending on the layer, so only the mean of many is a prediction. A state's shares are as our DFT code divides it among the atoms, and another division would give other shares.", "caution": "Some of these results are doubtful; see the notes after them.", "zero_of_the_shifts": "The blank only adds HfO₂ to HfO₂, which should shift nothing, yet its vacuum step lies 0.26 ± 0.05 V from that of the stack with no layer, for an unknown cause. So the zero of these shifts is unsure by about that much, and those from the blank were mostly more negative than the measured ones.", "threshold_shift_of_all_cells_V": {"mean": -0.441, "standard_error": 0.075, "cells": 128, "mean_from_the_stack_with_no_layer": -0.177}, "r2SCAN": {"vacuum_step_hafnia_less_silica_eV": -0.647, "slab_gap_eV": 4.113, "highest_filled_state_shares": {"O": 0.94, "Si": 0.0, "Hf": 0.03, "Tm": 0.01, "La": 0.01}, "lowest_empty_state_shares": {"O": 0.4, "Si": 0.0, "Hf": 0.58, "Tm": 0.0, "La": 0.01}, "threshold_shift_V": -0.946, "largest_force_left_eV_per_angstrom": 0.417, "dopants": {"La": {"effective_coordination_number": 5.76, "oxygen_bond_angstrom": 2.413, "share_of_its_oxygens_on_Si": 0.23, "share_of_its_oxygens_on_Hf": 0.86}, "Tm": {"effective_coordination_number": 5.98, "oxygen_bond_angstrom": 2.252, "share_of_its_oxygens_on_Si": 0.05, "share_of_its_oxygens_on_Hf": 0.95}}, "Si_O_Si_bridges": 46, "oxygens_on_one_Si": 4, "O_O_bonds": 0}, "structure_from_the_learned_potentials": {"cell_angstrom": [10.5, 10.5, 29.0], "elements": "O O O Si O O Si O O Si Si Si O O Si Si O Si O Si O Si Si Si O O Si O Si O O O Si Si O O Si O O Si O O Si O O O O O O O O O O Si O Si Si O O Si O O O O O O O O Si O O O O O O O Hf Hf Hf Hf Hf Hf O Hf O Hf O O O O Hf O Hf O O O Hf O O Hf O O O O O O Hf Hf O O O O Hf Hf O O O O O O O O O O Hf O O O O O Hf Hf Hf Hf O Hf O Hf O O O O O Hf O O Tm O La O O O La Tm O O La O Tm Tm O La O O", "tags": "10010000100000111011110111110010001010000100001011110011000110000111010121122221211111121222112222112211111121212121211121222121221122221212122111111111111111111111", "positions_angstrom": [[1.614, 10.178, 12.625], [1.394, 6.51, 7.265], [8.62, 4.161, 5.008], [0.406, 6.683, 10.968], [8.257, 10.079, 8.548], [5.277, 7.773, 5.48], [3.845, 8.242, 6.048], [9.301, 0.424, 6.446], [4.866, 8.306, 9.979], [4.896, 7.31, 8.758], [1.675, 0.043, 8.633], [8.517, 4.153, 8.136], [9.757, 8.275, 7.179], [2.667, 0.768, 7.596], [7.972, 10.262, 10.156], [7.088, 2.414, 10.896], [5.7, 2.366, 11.8], [6.628, 7.547, 6.334], [4.214, 5.965, 9.423], [2.706, 0.222, 11.65], [4.073, 2.087, 9.741], [5.853, 6.796, 12.673], [4.367, 3.67, 6.05], [5.362, 9.223, 11.184], [8.732, 9.19, 11.107], [9.738, 5.588, 11.494], [8.21, 5.121, 11.062], [0.185, 7.853, 12.077], [2.022, 5.938, 5.883], [6.277, 7.185, 7.9], [8.523, 7.713, 13.565], [3.202, 4.806, 5.916], [3.911, 0.792, 6.586], [8.727, 9.536, 7.097], [6.527, 2.674, 9.376], [3.847, 7.892, 7.652], [9.349, 8.722, 12.561], [3.892, 2.138, 5.628], [4.679, 3.568, 7.64], [0.535, 7.675, 7.986], [0.061, 2.708, 6.177], [7.961, 3.608, 11.559], [7.195, 4.681, 5.678], [7.486, 8.92, 6.266], [1.434, 8.998, 8.23], [0.747, 5.16, 5.166], [2.719, 8.872, 15.418], [3.81, 9.864, 5.805], [0.069, 7.116, 9.452], [8.212, 1.247, 10.781], [4.132, 9.979, 11.842], [3.058, 1.775, 12.083], [7.202, 4.192, 7.216], [10.064, 4.243, 5.827], [7.052, 5.995, 11.81], [3.529, 5.705, 10.893], [5.148, 2.332, 8.568], [7.341, 6.294, 5.617], [0.371, 0.977, 8.432], [4.156, 2.62, 11.265], [2.199, 0.088, 10.131], [2.702, 7.331, 5.293], [9.688, 4.899, 7.279], [8.979, 2.593, 8.252], [5.714, 4.137, 5.2], [1.934, 6.103, 11.018], [3.688, 4.15, 11.283], [8.222, 5.047, 9.452], [9.943, 1.676, 7.301], [4.392, 6.471, 12.009], [5.21, 1.019, 7.582], [6.095, 8.377, 12.341], [10.032, 0.826, 23.992], [3.283, 4.294, 16.527], [0.89, 7.001, 18.519], [1.283, 3.22, 21.976], [3.035, 4.637, 22.458], [1.283, 1.974, 23.564], [8.289, 7.219, 23.567], [1.072, 3.103, 19.901], [6.535, 4.638, 22.457], [8.086, 8.495, 19.867], [4.512, 1.638, 18.511], [8.422, 3.121, 19.817], [8.547, 6.761, 19.011], [8.563, 2.749, 16.222], [6.673, 4.386, 20.358], [8.294, 8.468, 21.985], [1.792, 1.446, 19.131], [1.284, 5.747, 22.177], [10.036, 9.883, 22.47], [1.286, 8.469, 21.984], [1.524, 8.296, 19.88], [9.892, 1.826, 20.162], [10.039, 8.515, 23.947], [3.034, 8.517, 23.94], [8.284, 1.972, 23.562], [3.032, 3.27, 23.932], [6.588, 9.315, 15.867], [5.09, 3.017, 19.816], [10.033, 3.268, 23.938], [4.784, 0.499, 22.173], [6.377, 10.2, 10.418], [10.007, 4.493, 20.274], [5.022, 4.51, 18.468], [3.083, 4.026, 20.215], [1.506, 7.76, 16.586], [3.038, 0.421, 18.002], [4.786, 5.751, 22.169], [10.084, 9.213, 20.213], [6.532, 3.268, 23.928], [3.054, 9.705, 20.327], [3.032, 9.885, 22.466], [6.762, 5.76, 18.631], [3.039, 6.074, 23.986], [6.433, 9.7, 20.389], [8.286, 0.495, 22.178], [8.697, 0.737, 16.267], [0.699, 5.908, 16.034], [10.017, 2.76, 17.721], [3.034, 0.829, 23.988], [6.246, 7.249, 19.846], [1.282, 0.497, 22.179], [4.782, 3.225, 21.974], [6.534, 9.886, 22.466], [8.096, 9.661, 18.294], [6.536, 6.075, 23.985], [1.358, 4.402, 18.329], [8.29, 3.22, 21.976], [8.287, 5.748, 22.174], [8.507, 8.835, 15.445], [4.746, 8.579, 19.833], [4.783, 1.975, 23.558], [4.787, 7.221, 23.564], [10.035, 6.073, 23.99], [10.036, 4.635, 22.462], [5.957, 6.397, 16.968], [1.286, 7.22, 23.568], [1.68, 9.35, 18.134], [6.537, 8.517, 23.938], [8.767, 7.001, 16.146], [4.785, 8.473, 21.982], [6.532, 0.828, 23.986], [3.148, 5.371, 18.315], [3.305, 6.945, 17.082], [9.503, 9.889, 13.672], [9.936, 5.602, 17.921], [5.659, 6.541, 14.245], [9.434, 5.574, 14.395], [10.459, 9.109, 16.146], [6.873, 1.938, 19.389], [8.068, 4.276, 18.004], [5.534, 4.356, 15.763], [6.496, 0.469, 17.529], [10.255, 3.202, 15.06], [3.262, 7.09, 19.769], [1.064, 0.112, 14.667], [6.522, 2.332, 16.44], [4.879, 7.992, 15.92], [1.377, 3.362, 16.426], [4.676, 9.485, 17.952], [10.123, 0.324, 18.22], [7.783, 4.29, 15.093], [2.168, 1.318, 16.435]]}, "structure_after_r2SCAN": {"cell_angstrom": [10.5, 10.5, 29.0], "elements": "O O O Si O O Si O O Si Si Si O O Si Si O Si O Si O Si Si Si O O Si O Si O O O Si Si O O Si O O Si O O Si O O O O O O O O O O Si O Si Si O O Si O O O O O O O O Si O O O O O O O Hf Hf Hf Hf Hf Hf O Hf O Hf O O O O Hf O Hf O O O Hf O O Hf O O O O O O Hf Hf O O O O Hf Hf O O O O O O O O O O Hf O O O O O Hf Hf Hf Hf O Hf O Hf O O O O O Hf O O Tm O La O O O La Tm O O La O Tm Tm O La O O", "tags": "10010000100000111011110111110010001010000100001011110011000110000111010121122221211111121222112222112211111121212121211121222121221122221212122111111111111111111111", "positions_angstrom": [[1.754, 10.072, 12.658], [1.394, 6.51, 7.265], [8.62, 4.161, 5.008], [0.484, 6.653, 10.922], [8.257, 10.079, 8.548], [5.277, 7.773, 5.48], [3.845, 8.242, 6.048], [9.301, 0.424, 6.446], [4.872, 8.327, 9.961], [4.896, 7.31, 8.758], [1.675, 0.043, 8.633], [8.517, 4.153, 8.136], [9.757, 8.275, 7.179], [2.667, 0.768, 7.596], [8.042, 10.282, 10.156], [7.094, 2.412, 10.892], [5.707, 2.305, 11.788], [6.628, 7.547, 6.334], [4.258, 5.954, 9.426], [2.75, 0.182, 11.644], [4.063, 2.102, 9.733], [5.992, 6.834, 12.573], [4.367, 3.67, 6.05], [5.424, 9.262, 11.13], [8.842, 9.212, 11.072], [9.838, 5.54, 11.447], [8.285, 5.118, 11.049], [0.304, 7.841, 12.0], [2.022, 5.938, 5.883], [6.277, 7.185, 7.9], [8.802, 7.746, 13.582], [3.202, 4.806, 5.916], [3.911, 0.792, 6.586], [8.727, 9.536, 7.097], [6.529, 2.674, 9.371], [3.847, 7.892, 7.652], [9.502, 8.766, 12.523], [3.892, 2.138, 5.628], [4.679, 3.568, 7.64], [0.535, 7.675, 7.986], [0.061, 2.708, 6.177], [7.925, 3.635, 11.566], [7.195, 4.681, 5.678], [7.486, 8.92, 6.266], [1.434, 8.998, 8.23], [0.747, 5.16, 5.166], [3.707, 9.359, 15.686], [3.81, 9.864, 5.805], [0.091, 7.073, 9.425], [8.256, 1.277, 10.776], [4.233, 10.082, 11.754], [3.021, 1.774, 12.068], [7.202, 4.192, 7.216], [10.064, 4.243, 5.827], [7.157, 6.098, 11.659], [3.61, 5.692, 10.909], [5.148, 2.332, 8.568], [7.341, 6.294, 5.617], [0.371, 0.977, 8.432], [4.165, 2.591, 11.27], [2.183, 0.085, 10.136], [2.702, 7.331, 5.293], [9.688, 4.899, 7.279], [8.979, 2.593, 8.252], [5.714, 4.137, 5.2], [2.008, 6.067, 11.001], [3.778, 4.146, 11.329], [8.262, 5.036, 9.446], [9.943, 1.676, 7.301], [4.491, 6.482, 12.0], [5.21, 1.019, 7.582], [6.169, 8.427, 12.283], [10.858, 0.804, 23.681], [4.068, 4.328, 16.243], [1.538, 7.26, 18.151], [2.108, 3.197, 21.665], [3.861, 4.614, 22.146], [2.108, 1.952, 23.253], [9.114, 7.196, 23.256], [1.933, 3.134, 19.539], [7.36, 4.615, 22.146], [8.903, 8.517, 19.543], [5.282, 1.605, 18.082], [9.26, 3.168, 19.52], [9.328, 6.705, 18.912], [9.255, 2.91, 16.028], [7.462, 4.357, 20.051], [9.12, 8.446, 21.674], [2.626, 1.571, 18.559], [2.11, 5.725, 21.866], [10.861, 9.86, 22.159], [2.112, 8.446, 21.673], [2.329, 8.374, 19.595], [10.747, 1.861, 19.864], [10.864, 8.493, 23.635], [3.86, 8.495, 23.629], [9.109, 1.949, 23.251], [3.858, 3.247, 23.621], [7.243, 9.516, 15.636], [5.868, 2.961, 19.456], [10.859, 3.245, 23.626], [5.609, 0.476, 21.862], [6.449, 10.208, 10.363], [10.832, 4.51, 19.97], [5.841, 4.47, 18.159], [3.928, 3.986, 19.892], [2.247, 8.003, 16.337], [3.787, 0.434, 17.278], [5.611, 5.729, 21.858], [10.868, 9.301, 19.93], [7.357, 3.246, 23.617], [3.852, 9.695, 20.078], [3.858, 9.863, 22.155], [7.522, 5.784, 18.415], [3.864, 6.052, 23.674], [7.279, 9.754, 20.031], [9.112, 0.473, 21.867], [9.539, 0.88, 16.048], [1.424, 5.953, 15.731], [10.806, 2.961, 17.499], [3.859, 0.806, 23.677], [7.026, 7.297, 19.59], [2.107, 0.474, 21.868], [5.607, 3.202, 21.662], [7.359, 9.864, 22.154], [8.942, 9.485, 17.788], [7.361, 6.052, 23.673], [2.194, 4.59, 18.079], [9.115, 3.197, 21.665], [9.112, 5.726, 21.862], [9.154, 8.939, 15.505], [5.547, 8.64, 19.537], [5.608, 1.952, 23.247], [5.612, 7.199, 23.252], [10.86, 6.05, 23.678], [10.861, 4.612, 22.15], [6.619, 6.47, 16.818], [2.111, 7.197, 23.257], [2.443, 9.514, 17.892], [7.362, 8.494, 23.626], [9.51, 7.07, 16.101], [5.61, 8.451, 21.67], [7.357, 0.806, 23.675], [4.014, 5.437, 17.993], [3.937, 6.964, 16.699], [9.67, 10.0, 13.539], [10.72, 5.69, 17.69], [5.986, 6.538, 14.131], [10.128, 5.81, 14.227], [11.227, 9.271, 15.756], [7.728, 1.954, 19.028], [8.817, 4.343, 17.703], [6.25, 4.403, 15.492], [7.234, 0.526, 17.323], [10.936, 3.16, 14.765], [4.034, 7.139, 19.379], [1.02, 0.763, 14.368], [7.289, 2.371, 16.137], [5.594, 8.124, 15.794], [2.099, 3.578, 16.123], [5.493, 9.505, 17.701], [10.951, 0.439, 17.988], [8.528, 4.417, 14.86], [2.711, 1.49, 15.926]]}, "notes_on_the_results": {"known_limit": "Where our DFT code holds a lanthanide's 4f shell in the core, it uses pslibrary's PAW files with an added f projector. That projector was set by agreement with VASP, so a repeat in VASP isn't wholly independent. "}, "run_times": ["melt and quench of 2 cells with the learned potential PET-MAD, 64 runs (164 atoms): 2,121 to 5,505 s each on 4 vCPUs (AMD EPYC, Intel Xeon).", "r²SCAN relaxation in our DFT code, 128 runs (164 atoms): 119 to 1,366 s each on 16 vCPUs (AMD EPYC, Intel Xeon).", "HSE06 single point in our DFT code, 4 runs (164 atoms): 464 to 1,400 s each on 16 vCPUs (AMD EPYC, Intel Xeon)."]}